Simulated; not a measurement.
{"material": "amorphous Ta₀.₈Ga₀.₂O₂.₃ on 4H-SiC", "family": "amorphous insulators on GaN and silicon carbide", "design": {"channel": "4H-SiC", "host": "Ta", "guest": "Ga", "share": 0.2, "nitrogen": 0}, "what": "one periodic stack of amorphous Ta₀.₈Ga₀.₂O₂.₃ and 4H-SiC(0001), with two interfaces", "formula": "Ga6Ta24C120H24O81Si120", "method": "Quenched from the melt with the learned potential PET-MAD, and partly relaxed in r²SCAN with the channel's inner planes held. The barriers use this stack's line-up, HSE06 edges for the channel, and dielectric-dependent PBE0 edges for the vibrating glass. The channel is two mirrored halves, whose backs are capped with hydrogen and face each other across a gap.", "check_against_measurements": {"summary": "Barriers for holes were compared with 18 photoemission values from three groups, mostly of simple oxides on GaN. A change of insulator within one group's values was 0.63 eV off, against 1.03 eV for predicting no change, but among the metal oxides alone it was hardly better than predicting no change. Barriers for electrons failed the same check (1.6 eV off, no better than no change), and oxynitrides, the interface's own dipole and the other properties are unchecked.", "properties": {"barrier for holes": {"bar": "missed, with an error in a change of 0.63 eV, where 0.5 was allowed and predicting no change gives 1.03", "least_change_taken_as_resolved": "0.65 eV"}}, "failed": {"barrier for electrons": "an error in a change of 1.63 eV, against a bar of 0.50 and 1.60 for predicting no change"}}, "known_limit": "Against 12 measured cases on GaN and SiC, ten of this method's conduction edges were within about 0.8 eV, as often high as low. MgO's was about 3 eV too low, and that of an oxide of Al and Ti 1.5 eV too high. So a change in the barrier for electrons between insulators was no better than predicting none.", "caveats": ["By our own rule, a cell is partly crystallised if its cations' strongest Bragg peak is over half a perfect crystal's. Glassy ones have 0.15 to 0.4 of it, and some lie between.", "The hybrid's gaps of these glasses can miss those of real films by about 2 eV either way. Silica's is 9.9 eV against a measured 8.9 (Afanas'ev and Stesmans, 2000), and MgO's barriers on GaN are 2.3 eV for holes and 0.1 for electrons, against a measured 1.2 and 2.8 (Supardan and colleagues, 2019)."], "quench_ps": 13.8, "partly_crystallised": false, "strongest_bragg_peak_of_the_cations": 0.272, "barriers_ev": {"electrons": 0.309, "holes": 2.333}, "r2scan_gap_at_one_k_point_ev": 2.336, "largest_force_left_ev_angstrom": 0.113, "structure_from_learned_potential": {"lattice_angstrom": [[9.228, 5.328, 0.0], [-9.228, 5.328, 0.0], [0.0, 0.0, 45.726]], "sites_fractional": [["Si", 0.0021, 0.4991, 0.6012], ["Si", 0.1665, 0.8304, 0.6014], ["Si", 0.0043, 0.0071, 0.5999], ["Si", 0.1679, 0.3366, 0.5983], ["Si", 0.3351, 0.6692, 0.5983], ["Si", 0.333, 0.17, 0.6002], ["Si", 0.4981, 0.5074, 0.6012], ["Si", 0.6689, 0.8366, 0.5977], ["Si", 0.4986, 0.9992, 0.5971], ["Si", 0.664, 0.3356, 0.6016], ["Si", 0.8339, 0.6687, 0.5995], ["Si", 0.8301, 0.1673, 0.5994], ["C", 0.1661, 0.666, 0.586], ["C", 0.3309, 0.001, 0.5865], ["C", 0.1686, 0.1699, 0.585], ["C", 0.3335, 0.5025, 0.5851], ["C", 0.5011, 0.8337, 0.5841], ["C", 0.4993, 0.3384, 0.5873], ["C", 0.6671, 0.668, 0.586], ["C", 0.8361, 0.0038, 0.5856], ["C", 0.6656, 0.1698, 0.5857], ["C", 0.8344, 0.5008, 0.5871], ["C", 0.0016, 0.8367, 0.587], ["C", 0.9981, 0.3327, 0.586], ["Si", 0.1661, 0.6663, 0.5447], ["Si", 0.3323, 0.0001, 0.5447], ["Si", 0.1671, 0.1671, 0.5442], ["Si", 0.3335, 0.5002, 0.5441], ["Si", 0.5, 0.833, 0.5436], ["Si", 0.4998, 0.3345, 0.5452], ["Si", 0.6664, 0.6663, 0.5445], ["Si", 0.8342, 0.001, 0.5442], ["Si", 0.6668, 0.1679, 0.5444], ["Si", 0.8335, 0.4999, 0.5451], ["Si", 0.0005, 0.834, 0.545], ["Si", 0.9994, 0.3332, 0.5445], ["C", 0.1667, 0.5, 0.5306], ["C", 0.3333, 0.8333, 0.5306], ["C", 0.1667, 1.0, 0.5306], ["C", 0.3333, 0.3333, 0.5306], ["C", 0.5, 0.6667, 0.5306], ["C", 0.5, 0.1667, 0.5306], ["C", 0.6667, 0.5, 0.5306], ["C", 0.8333, 0.8333, 0.5306], ["C", 0.6667, 1.0, 0.5306], ["C", 0.8333, 0.3333, 0.5306], ["C", 0.0, 0.6667, 0.5306], ["C", 0.0, 0.1667, 0.5306], ["Si", 0.1667, 0.5, 0.4892], ["Si", 0.3333, 0.8333, 0.4892], ["Si", 0.1667, 1.0, 0.4892], ["Si", 0.3333, 0.3333, 0.4892], ["Si", 0.5, 0.6667, 0.4892], ["Si", 0.5, 0.1667, 0.4892], ["Si", 0.6667, 0.5, 0.4892], ["Si", 0.8333, 0.8333, 0.4892], ["Si", 0.6667, 1.0, 0.4892], ["Si", 0.8333, 0.3333, 0.4892], ["Si", 0.0, 0.6667, 0.4892], ["Si", 0.0, 0.1667, 0.4892], ["C", 0.1667, 0.6667, 0.4754], ["C", 0.3333, 0.0, 0.4754], ["C", 0.1667, 0.1667, 0.4754], ["C", 0.3333, 0.5, 0.4754], ["C", 0.5, 0.8333, 0.4754], ["C", 0.5, 0.3333, 0.4754], ["C", 0.6667, 0.6667, 0.4754], ["C", 0.8333, 0.0, 0.4754], ["C", 0.6667, 0.1667, 0.4754], ["C", 0.8333, 0.5, 0.4754], ["C", 0.0, 0.8333, 0.4754], ["C", 0.0, 0.3333, 0.4754], ["Si", 0.1667, 0.6667, 0.4341], ["Si", 0.3333, 0.0, 0.4341], ["Si", 0.1667, 0.1667, 0.4341], ["Si", 0.3333, 0.5, 0.4341], ["Si", 0.5, 0.8333, 0.4341], ["Si", 0.5, 0.3333, 0.4341], ["Si", 0.6667, 0.6667, 0.4341], ["Si", 0.8333, 0.0, 0.4341], ["Si", 0.6667, 0.1667, 0.4341], ["Si", 0.8333, 0.5, 0.4341], ["Si", 0.0, 0.8333, 0.4341], ["Si", 0.0, 0.3333, 0.4341], ["C", 1.0, 0.5, 0.4205], ["C", 0.1667, 0.8333, 0.4205], ["C", 0.0, 0.0, 0.4205], ["C", 0.1667, 0.3333, 0.4205], ["C", 0.3333, 0.6667, 0.4205], ["C", 0.3333, 0.1667, 0.4205], ["C", 0.5, 0.5, 0.4205], ["C", 0.6667, 0.8333, 0.4205], ["C", 0.5, 1.0, 0.4205], ["C", 0.6667, 0.3333, 0.4205], ["C", 0.8333, 0.6667, 0.4205], ["C", 0.8333, 0.1667, 0.4205], ["Si", 1.0, 0.5, 0.3791], ["Si", 0.1667, 0.8333, 0.3791], ["Si", 0.0, 0.0, 0.3791], ["Si", 0.1667, 0.3333, 0.3791], ["Si", 0.3333, 0.6667, 0.3791], ["Si", 0.3333, 0.1667, 0.3791], ["Si", 0.5, 0.5, 0.3791], ["Si", 0.6667, 0.8333, 0.3791], ["Si", 0.5, 1.0, 0.3791], ["Si", 0.6667, 0.3333, 0.3791], ["Si", 0.8333, 0.6667, 0.3791], ["Si", 0.8333, 0.1667, 0.3791], ["C", 0.1667, 0.6667, 0.3653], ["C", 0.3333, 0.0, 0.3653], ["C", 0.1667, 0.1667, 0.3653], ["C", 0.3333, 0.5, 0.3653], ["C", 0.5, 0.8333, 0.3653], ["C", 0.5, 0.3333, 0.3653], ["C", 0.6667, 0.6667, 0.3653], ["C", 0.8333, 0.0, 0.3653], ["C", 0.6667, 0.1667, 0.3653], ["C", 0.8333, 0.5, 0.3653], ["C", 0.0, 0.8333, 0.3653], ["C", 0.0, 0.3333, 0.3653], ["H", 0.1667, 0.6667, 0.3419], ["H", 0.3333, 0.0, 0.3419], ["H", 0.1667, 0.1667, 0.3419], ["H", 0.3333, 0.5, 0.3419], ["H", 0.5, 0.8333, 0.3419], ["H", 0.5, 0.3333, 0.3419], ["H", 0.6667, 0.6667, 0.3419], ["H", 0.8333, 0.0, 0.3419], ["H", 0.6667, 0.1667, 0.3419], ["H", 0.8333, 0.5, 0.3419], ["H", 0.0, 0.8333, 0.3419], ["H", 0.0, 0.3333, 0.3419], ["Si", 0.9961, 0.4978, 0.0004], ["Si", 0.1642, 0.8333, 0.9997], ["Si", 0.9969, 0.9961, 0.0], ["Si", 0.1669, 0.3364, 0.9995], ["Si", 0.3345, 0.6657, 0.999], ["Si", 0.3324, 0.1626, 0.9992], ["Si", 0.4954, 0.4982, 0.9991], ["Si", 0.6642, 0.8358, 0.9986], ["Si", 0.4958, 0.998, 0.9999], ["Si", 0.6634, 0.3298, 0.0027], ["Si", 0.8332, 0.6647, 0.0005], ["Si", 0.8345, 0.1644, 0.0007], ["C", 0.1661, 0.6659, 0.0124], ["C", 0.3306, 0.9974, 0.0143], ["C", 0.1648, 0.166, 0.0122], ["C", 0.3319, 0.5002, 0.0143], ["C", 0.4985, 0.8327, 0.0134], ["C", 0.4964, 0.3318, 0.0137], ["C", 0.6655, 0.6672, 0.012], ["C", 0.8319, 0.9971, 0.0141], ["C", 0.6654, 0.1629, 0.0139], ["C", 0.831, 0.4989, 0.015], ["C", 0.9983, 0.8316, 0.0141], ["C", 0.9994, 0.333, 0.0137], ["Si", 0.167, 0.6667, 0.0544], ["Si", 0.3328, 0.9994, 0.0551], ["Si", 0.1665, 0.1667, 0.0544], ["Si", 0.3331, 0.5002, 0.055], ["Si", 0.4997, 0.833, 0.0547], ["Si", 0.4988, 0.3331, 0.055], ["Si", 0.6663, 0.667, 0.0543], ["Si", 0.8329, 0.9991, 0.0551], ["Si", 0.6663, 0.1655, 0.0552], ["Si", 0.8332, 0.5002, 0.0556], ["Si", 0.9998, 0.8332, 0.0551], ["Si", 0.0002, 0.3334, 0.055], ["C", 0.1667, 0.5, 0.0687], ["C", 0.3333, 0.8333, 0.0687], ["C", 0.1667, 1.0, 0.0687], ["C", 0.3333, 0.3333, 0.0687], ["C", 0.5, 0.6667, 0.0687], ["C", 0.5, 0.1667, 0.0687], ["C", 0.6667, 0.5, 0.0687], ["C", 0.8333, 0.8333, 0.0687], ["C", 0.6667, 1.0, 0.0687], ["C", 0.8333, 0.3333, 0.0687], ["C", 0.0, 0.6667, 0.0687], ["C", 0.0, 0.1667, 0.0687], ["Si", 0.1667, 0.5, 0.1101], ["Si", 0.3333, 0.8333, 0.1101], ["Si", 0.1667, 1.0, 0.1101], ["Si", 0.3333, 0.3333, 0.1101], ["Si", 0.5, 0.6667, 0.1101], ["Si", 0.5, 0.1667, 0.1101], ["Si", 0.6667, 0.5, 0.1101], ["Si", 0.8333, 0.8333, 0.1101], ["Si", 0.6667, 1.0, 0.1101], ["Si", 0.8333, 0.3333, 0.1101], ["Si", 0.0, 0.6667, 0.1101], ["Si", 0.0, 0.1667, 0.1101], ["C", 0.1667, 0.6667, 0.1239], ["C", 0.3333, 0.0, 0.1239], ["C", 0.1667, 0.1667, 0.1239], ["C", 0.3333, 0.5, 0.1239], ["C", 0.5, 0.8333, 0.1239], ["C", 0.5, 0.3333, 0.1239], ["C", 0.6667, 0.6667, 0.1239], ["C", 0.8333, 0.0, 0.1239], ["C", 0.6667, 0.1667, 0.1239], ["C", 0.8333, 0.5, 0.1239], ["C", 0.0, 0.8333, 0.1239], ["C", 0.0, 0.3333, 0.1239], ["Si", 0.1667, 0.6667, 0.1652], ["Si", 0.3333, 0.0, 0.1652], ["Si", 0.1667, 0.1667, 0.1652], ["Si", 0.3333, 0.5, 0.1652], ["Si", 0.5, 0.8333, 0.1652], ["Si", 0.5, 0.3333, 0.1652], ["Si", 0.6667, 0.6667, 0.1652], ["Si", 0.8333, 0.0, 0.1652], ["Si", 0.6667, 0.1667, 0.1652], ["Si", 0.8333, 0.5, 0.1652], ["Si", 0.0, 0.8333, 0.1652], ["Si", 0.0, 0.3333, 0.1652], ["C", 1.0, 0.5, 0.1788], ["C", 0.1667, 0.8333, 0.1788], ["C", 0.0, 0.0, 0.1788], ["C", 0.1667, 0.3333, 0.1788], ["C", 0.3333, 0.6667, 0.1788], ["C", 0.3333, 0.1667, 0.1788], ["C", 0.5, 0.5, 0.1788], ["C", 0.6667, 0.8333, 0.1788], ["C", 0.5, 1.0, 0.1788], ["C", 0.6667, 0.3333, 0.1788], ["C", 0.8333, 0.6667, 0.1788], ["C", 0.8333, 0.1667, 0.1788], ["Si", 1.0, 0.5, 0.2203], ["Si", 0.1667, 0.8333, 0.2203], ["Si", 0.0, 0.0, 0.2203], ["Si", 0.1667, 0.3333, 0.2203], ["Si", 0.3333, 0.6667, 0.2203], ["Si", 0.3333, 0.1667, 0.2203], ["Si", 0.5, 0.5, 0.2203], ["Si", 0.6667, 0.8333, 0.2203], ["Si", 0.5, 1.0, 0.2203], ["Si", 0.6667, 0.3333, 0.2203], ["Si", 0.8333, 0.6667, 0.2203], ["Si", 0.8333, 0.1667, 0.2203], ["C", 0.1667, 0.6667, 0.234], ["C", 0.3333, 0.0, 0.234], ["C", 0.1667, 0.1667, 0.234], ["C", 0.3333, 0.5, 0.234], ["C", 0.5, 0.8333, 0.234], ["C", 0.5, 0.3333, 0.234], ["C", 0.6667, 0.6667, 0.234], ["C", 0.8333, 0.0, 0.234], ["C", 0.6667, 0.1667, 0.234], ["C", 0.8333, 0.5, 0.234], ["C", 0.0, 0.8333, 0.234], ["C", 0.0, 0.3333, 0.234], ["H", 0.1667, 0.6667, 0.2574], ["H", 0.3333, 0.0, 0.2574], ["H", 0.1667, 0.1667, 0.2574], ["H", 0.3333, 0.5, 0.2574], ["H", 0.5, 0.8333, 0.2574], ["H", 0.5, 0.3333, 0.2574], ["H", 0.6667, 0.6667, 0.2574], ["H", 0.8333, 0.0, 0.2574], ["H", 0.6667, 0.1667, 0.2574], ["H", 0.8333, 0.5, 0.2574], ["H", 0.0, 0.8333, 0.2574], ["H", 0.0, 0.3333, 0.2574], ["O", 0.0188, 0.8031, 0.786], ["Ta", 0.1522, 0.2337, 0.7683], ["O", 0.6561, 0.3385, 0.6367], ["O", 0.2279, 0.5152, 0.9041], ["O", 0.6634, 0.8575, 0.9625], ["O", 0.1251, 0.0725, 0.6944], ["O", 0.162, 0.9546, 0.9152], ["O", 0.3432, 0.6727, 0.634], ["O", 0.9788, 0.9754, 0.9638], ["O", 0.4828, 0.2441, 0.7025], ["O", 0.2592, 0.413, 0.8513], ["Ta", 0.5184, 0.3599, 0.8907], ["O", 0.7268, 0.8893, 0.8064], ["Ta", 0.4299, 0.0312, 0.71], ["O", 0.6761, 0.994, 0.9139], ["O", 0.7706, 0.8933, 0.7361], ["Ta", 0.4898, 0.1163, 0.8296], ["O", 0.6539, 0.4664, 0.9199], ["O", 0.9924, 0.1608, 0.7418], ["O", 0.8362, 0.3562, 0.6886], ["O", 0.4773, 0.4961, 0.9641], ["O", 0.2839, 0.8763, 0.6925], ["Ta", 0.3886, 0.5739, 0.874], ["O", 0.0097, 0.6448, 0.8527], ["O", 0.0264, 0.2264, 0.6808], ["O", 0.576, 0.4703, 0.7529], ["O", 0.2231, 0.5786, 0.6822], ["Ta", 0.936, 0.0431, 0.7075], ["O", 0.37, 0.0566, 0.748], ["O", 0.8232, 0.342, 0.9126], ["Ga", 0.169, 0.7111, 0.6677], ["O", 0.4816, 0.9903, 0.9642], ["O", 0.2928, 0.0023, 0.8118], ["O", 0.8282, 0.0464, 0.8558], ["O", 0.948, 0.6328, 0.9131], ["O", 0.1725, 0.3396, 0.6343], ["O", 0.337, 0.3837, 0.6812], ["O", 0.919, 0.3361, 0.8625], ["O", 0.9721, 0.4899, 0.9651], ["O", 0.3181, 0.1751, 0.6364], ["Ga", 0.9014, 0.9881, 0.8254], ["O", 0.8296, 0.6724, 0.6355], ["O", 0.5723, 0.276, 0.8059], ["O", 0.7395, 0.5603, 0.8095], ["O", 0.5197, 0.9705, 0.8125], ["Ga", 0.9457, 0.3298, 0.6625], ["O", 0.0752, 0.1516, 0.8125], ["O", 0.6776, 0.8567, 0.6334], ["O", 0.374, 0.8724, 0.9168], ["O", 0.995, 0.5525, 0.7996], ["Ta", 0.8374, 0.6689, 0.6761], ["Ta", 0.6409, 0.9793, 0.6582], ["O", 0.9435, 0.1634, 0.9086], ["Ta", 0.3913, 0.5901, 0.6672], ["Ta", 0.1638, 0.5946, 0.782], ["O", 0.5314, 0.5218, 0.8689], ["Ta", 0.174, 0.1888, 0.6597], ["O", 0.4783, 0.7425, 0.851], ["O", 0.4685, 0.1733, 0.9093], ["O", 0.4968, 0.7493, 0.7651], ["O", 0.3908, 0.2174, 0.8535], ["Ta", 0.3507, 0.0185, 0.9335], ["O", 0.0247, 0.0365, 0.6357], ["O", 0.0109, 0.4895, 0.6369], ["Ga", 0.5023, 0.8287, 0.935], ["O", 0.5048, 0.9858, 0.6322], ["O", 0.5187, 0.8002, 0.6812], ["O", 0.9972, 0.665, 0.687], ["O", 0.3384, 0.3071, 0.7961], ["O", 0.8471, 0.1524, 0.9654], ["O", 0.9304, 0.8434, 0.8385], ["O", 0.8658, 0.8408, 0.691], ["O", 0.8483, 0.6596, 0.9641], ["O", 0.7135, 0.428, 0.8667], ["Ta", 0.5271, 0.7886, 0.8091], ["O", 0.5391, 0.9601, 0.7287], ["O", 0.4913, 0.5373, 0.6365], ["O", 0.3486, 0.6644, 0.9629], ["O", 0.5116, 0.5908, 0.806], ["O", 0.3009, 0.3164, 0.739], ["Ta", 0.8441, 0.0214, 0.9359], ["O", 0.6691, 0.3296, 0.9672], ["Ta", 0.5785, 0.8073, 0.7284], ["Ta", 0.8976, 0.4879, 0.8772], ["O", 0.4873, 0.6664, 0.9148], ["O", 0.6123, 0.1325, 0.8621], ["O", 0.6677, 0.5023, 0.691], ["O", 0.8155, 0.1611, 0.6362], ["O", 0.1497, 0.4144, 0.7726], ["Ta", 0.5491, 0.4498, 0.7928], ["O", 0.5769, 0.1035, 0.6797], ["O", 0.1535, 0.8421, 0.9638], ["O", 0.2996, 0.6788, 0.8098], ["O", 0.1628, 0.8152, 0.6364], ["O", 0.4955, 0.6067, 0.7102], ["Ta", 0.8082, 0.4604, 0.9411], ["O", 0.8653, 0.8638, 0.9172], ["O", 0.3649, 0.3669, 0.911], ["O", 0.1335, 0.0474, 0.7627], ["O", 0.7737, 0.0364, 0.69], ["Ga", 0.6603, 0.3124, 0.6758], ["Ta", 0.7872, 0.1487, 0.8809], ["Ta", 0.3265, 0.4893, 0.9367], ["O", 0.3359, 0.1435, 0.9642], ["Ta", 0.465, 0.4073, 0.7151], ["O", 0.2117, 0.7616, 0.7592], ["Ta", 0.9299, 0.6904, 0.8185], ["Ta", 0.2177, 0.9378, 0.7743], ["O", 0.1783, 0.3584, 0.9638], ["Ta", 0.9944, 0.8156, 0.9336], ["Ga", 0.2555, 0.2586, 0.8339]]}, "structure_after_r2scan": {"lattice_angstrom": [[9.228, 5.328, 0.0], [-9.228, 5.328, 0.0], [0.0, 0.0, 45.726]], "sites_fractional": [["Si", 0.0027, 0.4991, 0.6007], ["Si", 0.1672, 0.8303, 0.6009], ["Si", 0.005, 0.0068, 0.5995], ["Si", 0.1684, 0.3362, 0.5981], ["Si", 0.3357, 0.669, 0.5981], ["Si", 0.3341, 0.1702, 0.5998], ["Si", 0.499, 0.5074, 0.6008], ["Si", 0.6698, 0.8366, 0.5972], ["Si", 0.4999, 0.9991, 0.5972], ["Si", 0.6649, 0.3355, 0.6012], ["Si", 0.8348, 0.6687, 0.5993], ["Si", 0.831, 0.1671, 0.5989], ["C", 0.167, 0.6661, 0.5858], ["C", 0.3323, 0.001, 0.5866], ["C", 0.1694, 0.17, 0.5848], ["C", 0.3337, 0.5021, 0.585], ["C", 0.5016, 0.8337, 0.584], ["C", 0.5003, 0.3384, 0.5871], ["C", 0.6682, 0.6682, 0.5858], ["C", 0.8369, 0.0038, 0.5853], ["C", 0.6663, 0.1697, 0.5856], ["C", 0.8351, 0.501, 0.587], ["C", 0.0021, 0.8364, 0.5869], ["C", 0.9989, 0.3326, 0.5859], ["Si", 0.1663, 0.6663, 0.5445], ["Si", 0.3326, 0.0001, 0.5447], ["Si", 0.1672, 0.1671, 0.5441], ["Si", 0.3335, 0.5001, 0.5441], ["Si", 0.5, 0.8329, 0.5435], ["Si", 0.4999, 0.3345, 0.5451], ["Si", 0.6666, 0.6663, 0.5444], ["Si", 0.8344, 0.001, 0.5441], ["Si", 0.6668, 0.1677, 0.5444], ["Si", 0.8337, 0.4999, 0.5451], ["Si", 0.0006, 0.834, 0.5449], ["Si", 0.9995, 0.333, 0.5444], ["C", 0.1667, 0.5, 0.5306], ["C", 0.3333, 0.8333, 0.5306], ["C", 0.1667, 1.0, 0.5306], ["C", 0.3333, 0.3333, 0.5306], ["C", 0.5, 0.6667, 0.5306], ["C", 0.5, 0.1667, 0.5306], ["C", 0.6667, 0.5, 0.5306], ["C", 0.8333, 0.8333, 0.5306], ["C", 0.6667, 1.0, 0.5306], ["C", 0.8333, 0.3333, 0.5306], ["C", 0.0, 0.6667, 0.5306], ["C", 0.0, 0.1667, 0.5306], ["Si", 0.1667, 0.5, 0.4892], ["Si", 0.3333, 0.8333, 0.4892], ["Si", 0.1667, 1.0, 0.4892], ["Si", 0.3333, 0.3333, 0.4892], ["Si", 0.5, 0.6667, 0.4892], ["Si", 0.5, 0.1667, 0.4892], ["Si", 0.6667, 0.5, 0.4892], ["Si", 0.8333, 0.8333, 0.4892], ["Si", 0.6667, 1.0, 0.4892], ["Si", 0.8333, 0.3333, 0.4892], ["Si", 0.0, 0.6667, 0.4892], ["Si", 0.0, 0.1667, 0.4892], ["C", 0.1667, 0.6667, 0.4754], ["C", 0.3333, 0.0, 0.4754], ["C", 0.1667, 0.1667, 0.4754], ["C", 0.3333, 0.5, 0.4754], ["C", 0.5, 0.8333, 0.4754], ["C", 0.5, 0.3333, 0.4754], ["C", 0.6667, 0.6667, 0.4754], ["C", 0.8333, 0.0, 0.4754], ["C", 0.6667, 0.1667, 0.4754], ["C", 0.8333, 0.5, 0.4754], ["C", 0.0, 0.8333, 0.4754], ["C", 0.0, 0.3333, 0.4754], ["Si", 0.1667, 0.6667, 0.4341], ["Si", 0.3333, 0.0, 0.4341], ["Si", 0.1667, 0.1667, 0.4341], ["Si", 0.3333, 0.5, 0.4341], ["Si", 0.5, 0.8333, 0.4341], ["Si", 0.5, 0.3333, 0.4341], ["Si", 0.6667, 0.6667, 0.4341], ["Si", 0.8333, 0.0, 0.4341], ["Si", 0.6667, 0.1667, 0.4341], ["Si", 0.8333, 0.5, 0.4341], ["Si", 0.0, 0.8333, 0.4341], ["Si", 0.0, 0.3333, 0.4341], ["C", 1.0, 0.5, 0.4205], ["C", 0.1667, 0.8333, 0.4205], ["C", 0.0, 0.0, 0.4205], ["C", 0.1667, 0.3333, 0.4205], ["C", 0.3333, 0.6667, 0.4205], ["C", 0.3333, 0.1667, 0.4205], ["C", 0.5, 0.5, 0.4205], ["C", 0.6667, 0.8333, 0.4205], ["C", 0.5, 1.0, 0.4205], ["C", 0.6667, 0.3333, 0.4205], ["C", 0.8333, 0.6667, 0.4205], ["C", 0.8333, 0.1667, 0.4205], ["Si", 1.0, 0.5, 0.3791], ["Si", 0.1667, 0.8333, 0.3791], ["Si", 0.0, 0.0, 0.3791], ["Si", 0.1667, 0.3333, 0.3791], ["Si", 0.3333, 0.6667, 0.3791], ["Si", 0.3333, 0.1667, 0.3791], ["Si", 0.5, 0.5, 0.3791], ["Si", 0.6667, 0.8333, 0.3791], ["Si", 0.5, 1.0, 0.3791], ["Si", 0.6667, 0.3333, 0.3791], ["Si", 0.8333, 0.6667, 0.3791], ["Si", 0.8333, 0.1667, 0.3791], ["C", 0.1667, 0.6667, 0.3653], ["C", 0.3333, 0.0, 0.3653], ["C", 0.1667, 0.1667, 0.3653], ["C", 0.3333, 0.5, 0.3653], ["C", 0.5, 0.8333, 0.3653], ["C", 0.5, 0.3333, 0.3653], ["C", 0.6667, 0.6667, 0.3653], ["C", 0.8333, 0.0, 0.3653], ["C", 0.6667, 0.1667, 0.3653], ["C", 0.8333, 0.5, 0.3653], ["C", 0.0, 0.8333, 0.3653], ["C", 0.0, 0.3333, 0.3653], ["H", 0.1667, 0.6667, 0.3419], ["H", 0.3333, 0.0, 0.3419], ["H", 0.1667, 0.1667, 0.3419], ["H", 0.3333, 0.5, 0.3419], ["H", 0.5, 0.8333, 0.3419], ["H", 0.5, 0.3333, 0.3419], ["H", 0.6667, 0.6667, 0.3419], ["H", 0.8333, 0.0, 0.3419], ["H", 0.6667, 0.1667, 0.3419], ["H", 0.8333, 0.5, 0.3419], ["H", 0.0, 0.8333, 0.3419], ["H", 0.0, 0.3333, 0.3419], ["Si", 0.9971, 0.4968, 0.0007], ["Si", 0.1648, 0.8329, 0.9998], ["Si", 0.9971, 0.995, 0.0002], ["Si", 0.167, 0.335, 0.9996], ["Si", 0.3344, 0.6646, 0.9993], ["Si", 0.3331, 0.1618, 0.9992], ["Si", 0.4959, 0.4971, 0.999], ["Si", 0.6644, 0.8348, 0.9989], ["Si", 0.4958, 0.9969, 0.9999], ["Si", 0.664, 0.3286, 0.0026], ["Si", 0.8334, 0.6634, 0.0005], ["Si", 0.835, 0.1636, 0.0008], ["C", 0.1665, 0.6655, 0.0123], ["C", 0.3311, 0.9969, 0.0142], ["C", 0.1654, 0.165, 0.012], ["C", 0.3324, 0.4992, 0.0141], ["C", 0.4985, 0.8317, 0.0133], ["C", 0.4973, 0.3311, 0.0135], ["C", 0.6657, 0.6662, 0.0118], ["C", 0.8322, 0.9963, 0.0141], ["C", 0.6657, 0.1619, 0.0137], ["C", 0.8314, 0.4978, 0.0149], ["C", 0.9986, 0.8306, 0.014], ["C", 0.9999, 0.332, 0.0138], ["Si", 0.1671, 0.6666, 0.0545], ["Si", 0.3328, 0.9992, 0.0551], ["Si", 0.1665, 0.1665, 0.0544], ["Si", 0.3331, 0.5, 0.055], ["Si", 0.4997, 0.8329, 0.0548], ["Si", 0.4989, 0.3329, 0.0549], ["Si", 0.6664, 0.6667, 0.0543], ["Si", 0.8329, 0.9989, 0.0551], ["Si", 0.6663, 0.1652, 0.0551], ["Si", 0.8331, 0.4999, 0.0556], ["Si", 0.9997, 0.8329, 0.0552], ["Si", 0.0002, 0.3332, 0.0551], ["C", 0.1667, 0.5, 0.0687], ["C", 0.3333, 0.8333, 0.0687], ["C", 0.1667, 1.0, 0.0687], ["C", 0.3333, 0.3333, 0.0687], ["C", 0.5, 0.6667, 0.0687], ["C", 0.5, 0.1667, 0.0687], ["C", 0.6667, 0.5, 0.0687], ["C", 0.8333, 0.8333, 0.0687], ["C", 0.6667, 1.0, 0.0687], ["C", 0.8333, 0.3333, 0.0687], ["C", 0.0, 0.6667, 0.0687], ["C", 0.0, 0.1667, 0.0687], ["Si", 0.1667, 0.5, 0.1101], ["Si", 0.3333, 0.8333, 0.1101], ["Si", 0.1667, 1.0, 0.1101], ["Si", 0.3333, 0.3333, 0.1101], ["Si", 0.5, 0.6667, 0.1101], ["Si", 0.5, 0.1667, 0.1101], ["Si", 0.6667, 0.5, 0.1101], ["Si", 0.8333, 0.8333, 0.1101], ["Si", 0.6667, 1.0, 0.1101], ["Si", 0.8333, 0.3333, 0.1101], ["Si", 0.0, 0.6667, 0.1101], ["Si", 0.0, 0.1667, 0.1101], ["C", 0.1667, 0.6667, 0.1239], ["C", 0.3333, 0.0, 0.1239], ["C", 0.1667, 0.1667, 0.1239], ["C", 0.3333, 0.5, 0.1239], ["C", 0.5, 0.8333, 0.1239], ["C", 0.5, 0.3333, 0.1239], ["C", 0.6667, 0.6667, 0.1239], ["C", 0.8333, 0.0, 0.1239], ["C", 0.6667, 0.1667, 0.1239], ["C", 0.8333, 0.5, 0.1239], ["C", 0.0, 0.8333, 0.1239], ["C", 0.0, 0.3333, 0.1239], ["Si", 0.1667, 0.6667, 0.1652], ["Si", 0.3333, 0.0, 0.1652], ["Si", 0.1667, 0.1667, 0.1652], ["Si", 0.3333, 0.5, 0.1652], ["Si", 0.5, 0.8333, 0.1652], ["Si", 0.5, 0.3333, 0.1652], ["Si", 0.6667, 0.6667, 0.1652], ["Si", 0.8333, 0.0, 0.1652], ["Si", 0.6667, 0.1667, 0.1652], ["Si", 0.8333, 0.5, 0.1652], ["Si", 0.0, 0.8333, 0.1652], ["Si", 0.0, 0.3333, 0.1652], ["C", 1.0, 0.5, 0.1788], ["C", 0.1667, 0.8333, 0.1788], ["C", 0.0, 0.0, 0.1788], ["C", 0.1667, 0.3333, 0.1788], ["C", 0.3333, 0.6667, 0.1788], ["C", 0.3333, 0.1667, 0.1788], ["C", 0.5, 0.5, 0.1788], ["C", 0.6667, 0.8333, 0.1788], ["C", 0.5, 1.0, 0.1788], ["C", 0.6667, 0.3333, 0.1788], ["C", 0.8333, 0.6667, 0.1788], ["C", 0.8333, 0.1667, 0.1788], ["Si", 1.0, 0.5, 0.2203], ["Si", 0.1667, 0.8333, 0.2203], ["Si", 0.0, 0.0, 0.2203], ["Si", 0.1667, 0.3333, 0.2203], ["Si", 0.3333, 0.6667, 0.2203], ["Si", 0.3333, 0.1667, 0.2203], ["Si", 0.5, 0.5, 0.2203], ["Si", 0.6667, 0.8333, 0.2203], ["Si", 0.5, 1.0, 0.2203], ["Si", 0.6667, 0.3333, 0.2203], ["Si", 0.8333, 0.6667, 0.2203], ["Si", 0.8333, 0.1667, 0.2203], ["C", 0.1667, 0.6667, 0.234], ["C", 0.3333, 0.0, 0.234], ["C", 0.1667, 0.1667, 0.234], ["C", 0.3333, 0.5, 0.234], ["C", 0.5, 0.8333, 0.234], ["C", 0.5, 0.3333, 0.234], ["C", 0.6667, 0.6667, 0.234], ["C", 0.8333, 0.0, 0.234], ["C", 0.6667, 0.1667, 0.234], ["C", 0.8333, 0.5, 0.234], ["C", 0.0, 0.8333, 0.234], ["C", 0.0, 0.3333, 0.234], ["H", 0.1667, 0.6667, 0.2574], ["H", 0.3333, 0.0, 0.2574], ["H", 0.1667, 0.1667, 0.2574], ["H", 0.3333, 0.5, 0.2574], ["H", 0.5, 0.8333, 0.2574], ["H", 0.5, 0.3333, 0.2574], ["H", 0.6667, 0.6667, 0.2574], ["H", 0.8333, 0.0, 0.2574], ["H", 0.6667, 0.1667, 0.2574], ["H", 0.8333, 0.5, 0.2574], ["H", 0.0, 0.8333, 0.2574], ["H", 0.0, 0.3333, 0.2574], ["O", 0.0265, 0.7968, 0.7851], ["Ta", 0.1563, 0.2296, 0.7686], ["O", 0.6565, 0.3365, 0.6363], ["O", 0.2308, 0.5128, 0.9041], ["O", 0.664, 0.8572, 0.9625], ["O", 0.126, 0.0712, 0.694], ["O", 0.1606, 0.9515, 0.9146], ["O", 0.3449, 0.6729, 0.6339], ["O", 0.9789, 0.9727, 0.9638], ["O", 0.4856, 0.2435, 0.7013], ["O", 0.2685, 0.4127, 0.8513], ["Ta", 0.5258, 0.3594, 0.891], ["O", 0.7352, 0.8875, 0.8061], ["Ta", 0.4335, 0.0298, 0.7092], ["O", 0.6788, 0.9933, 0.9137], ["O", 0.7755, 0.8916, 0.7363], ["Ta", 0.4984, 0.1156, 0.8296], ["O", 0.6595, 0.465, 0.92], ["O", 0.9965, 0.1611, 0.7423], ["O", 0.8392, 0.358, 0.6877], ["O", 0.4788, 0.4946, 0.9637], ["O", 0.2893, 0.8764, 0.6912], ["Ta", 0.3991, 0.5707, 0.8749], ["O", 0.0172, 0.6427, 0.8526], ["O", 0.0274, 0.2251, 0.6808], ["O", 0.5798, 0.4641, 0.7525], ["O", 0.224, 0.5775, 0.6815], ["Ta", 0.9385, 0.0427, 0.7079], ["O", 0.3733, 0.0569, 0.7471], ["O", 0.83, 0.3425, 0.9129], ["Ga", 0.1704, 0.7101, 0.6668], ["O", 0.4813, 0.9871, 0.964], ["O", 0.3022, 0.0017, 0.8111], ["O", 0.8353, 0.0463, 0.8554], ["O", 0.9512, 0.6323, 0.9134], ["O", 0.1719, 0.3384, 0.6342], ["O", 0.3393, 0.383, 0.6811], ["O", 0.924, 0.3342, 0.8627], ["O", 0.9774, 0.4892, 0.9652], ["O", 0.3196, 0.1764, 0.636], ["Ga", 0.9088, 0.9872, 0.8253], ["O", 0.8308, 0.6711, 0.6354], ["O", 0.5823, 0.2718, 0.8052], ["O", 0.7504, 0.5584, 0.8081], ["O", 0.5295, 0.9694, 0.8125], ["Ga", 0.9498, 0.3306, 0.6621], ["O", 0.0827, 0.1514, 0.8124], ["O", 0.6798, 0.8568, 0.633], ["O", 0.3743, 0.8711, 0.9169], ["O", 0.0087, 0.5537, 0.7992], ["Ta", 0.8406, 0.6692, 0.6759], ["Ta", 0.6467, 0.9803, 0.6577], ["O", 0.9466, 0.1591, 0.909], ["Ta", 0.3936, 0.59, 0.667], ["Ta", 0.177, 0.5948, 0.7817], ["O", 0.5421, 0.5204, 0.868], ["Ta", 0.1751, 0.1873, 0.6593], ["O", 0.4893, 0.7375, 0.8511], ["O", 0.4644, 0.1707, 0.9093], ["O", 0.5019, 0.7503, 0.7653], ["O", 0.4004, 0.2175, 0.853], ["Ta", 0.3468, 0.0145, 0.9338], ["O", 0.0259, 0.0364, 0.6353], ["O", 0.0129, 0.4896, 0.6365], ["Ga", 0.5035, 0.8301, 0.9355], ["O", 0.5084, 0.9856, 0.6324], ["O", 0.5247, 0.7968, 0.6808], ["O", 0.0012, 0.6663, 0.6867], ["O", 0.3466, 0.3046, 0.7958], ["O", 0.8488, 0.1524, 0.9654], ["O", 0.9404, 0.8431, 0.8374], ["O", 0.8666, 0.8411, 0.6901], ["O", 0.8505, 0.6569, 0.964], ["O", 0.7229, 0.428, 0.8669], ["Ta", 0.5353, 0.7866, 0.8094], ["O", 0.5411, 0.9566, 0.7279], ["O", 0.4924, 0.5378, 0.6362], ["O", 0.3488, 0.6631, 0.9629], ["O", 0.5219, 0.5897, 0.8047], ["O", 0.3036, 0.3084, 0.7389], ["Ta", 0.8445, 0.0187, 0.9366], ["O", 0.6714, 0.3272, 0.967], ["Ta", 0.583, 0.8055, 0.7283], ["Ta", 0.9066, 0.4883, 0.8778], ["O", 0.4903, 0.6681, 0.915], ["O", 0.6203, 0.1322, 0.8623], ["O", 0.6696, 0.5033, 0.6909], ["O", 0.8172, 0.1595, 0.6359], ["O", 0.1622, 0.4144, 0.7722], ["Ta", 0.5574, 0.4462, 0.7925], ["O", 0.5826, 0.1038, 0.6795], ["O", 0.1561, 0.8432, 0.9636], ["O", 0.3091, 0.6797, 0.8102], ["O", 0.163, 0.8149, 0.636], ["O", 0.4956, 0.6037, 0.7108], ["Ta", 0.8136, 0.4585, 0.9419], ["O", 0.8644, 0.8605, 0.9172], ["O", 0.3741, 0.377, 0.9097], ["O", 0.1355, 0.0422, 0.7627], ["O", 0.7758, 0.0348, 0.6904], ["Ga", 0.662, 0.3129, 0.6754], ["Ta", 0.795, 0.1479, 0.881], ["Ta", 0.3263, 0.4894, 0.9373], ["O", 0.3369, 0.1429, 0.9641], ["Ta", 0.467, 0.4055, 0.7149], ["O", 0.2227, 0.7611, 0.7587], ["Ta", 0.9392, 0.6877, 0.8181], ["Ta", 0.2251, 0.9358, 0.7739], ["O", 0.1781, 0.3558, 0.9637], ["Ta", 0.9938, 0.8142, 0.934], ["Ga", 0.2653, 0.2593, 0.8337]]}, "definitions": "The barrier for holes is the channel's valence edge less the insulator's, and that for electrons is the insulator's conduction edge less the channel's. By our own rule, the glass's valence edge passes over one filled level for every 20 anions, which in oxides usually puts it 0.2 to 0.7 eV under the highest, and with nitrogen can put it further. Its conduction edge passes over up to as many empty levels that are spread over fewer than ten atoms.", "run_times": ["r²SCAN and HSE06 on the channel's crystal (8 atoms): 8 s on 16 vCPUs (Intel Xeon).", "melt, quench and vibrations of the glass with PET-MAD, 6 runs (99 atoms): 1,839 to 2,091 s each on 4 vCPUs (AMD EPYC).", "r²SCAN relaxation of the glass in the DFT code, 6 runs (99 atoms): 209 to 669 s each on 16 vCPUs (AMD EPYC, Intel Xeon).", "levels of the glass in the DFT code, once with HSE06 and twice with dielectric-dependent PBE0, 6 runs (99 atoms): 285 to 848 s each on 16 vCPUs (AMD EPYC).", "melt and quench of the insulator on the channel with PET-MAD, 10 runs (279 atoms): 1,300 to 1,886 s each on 16 vCPUs (AMD EPYC).", "r²SCAN relaxation of the stack in the DFT code, 10 runs (375 atoms): 225 to 409 s each on 16 vCPUs (AMD EPYC)."]}